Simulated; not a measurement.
{"formula": "SrCu2Te2", "space_group": "P-3m1", "property": "relaxed structure and formation energy", "method": {"name": "r²SCAN+rVV10", "program": "dft"}, "notes": ["A learned potential took the relaxation's first steps, and DFT finished it. No distortion of lower symmetry was looked for, except any that an order of spins or orbitals brings, so the crystal may be unstable against one.", "The values with spin–orbit coupling rest on a further run, with no atom moved. All the others leave it out.", "The hull is built from a list of measured and predicted phases of these elements, in the same method. Most of those were relaxed by a learned potential and then loosely by DFT, which in a few left the potential's cell as it was.", "In our tests the cohesive energies of 22 transition metals missed by 0.4 eV per atom on average, and a compound carries its elements' errors in proportion.", "The formation energy is relative to fcc Sr (ferromagnetic in r²SCAN+rVV10, unlike the real metal; the moments lower that metal by about 8 meV per Sr atom), fcc Cu and trigonal Te.", "r²SCAN+rVV10 puts Cu's and Ag's filled d levels too high, so such a compound's gap is typically 0.6 to 1.1 eV too narrow, and can close.", "With spin–orbit coupling a gap in r²SCAN+rVV10 is usually too narrow, so it needn't be nearer the real one than the gap without."], "caution": "Some of these results are doubtful; see the notes after them.", "structure": {"cell": {"a": 4.41, "c": 7.433}, "sites": [["Sr", "1a", 0, 0, 0], ["Cu", "2d", "1/3", "2/3", 0.3614], ["Te", "2d", "1/3", "2/3", 0.7246]], "relaxed_in": "r²SCAN+rVV10", "before_relaxation": {"source": "a calculated one from the Alexandria database", "space_group": "P-3m1", "cell": {"a": 4.47, "c": 7.485}, "sites": [["Sr", "1a", 0, 0, 0], ["Cu", "2d", "1/3", "2/3", 0.3545], ["Te", "2d", "1/3", "2/3", 0.7232]]}}, "values": {"formation_energy_eV_per_atom": -0.757, "energy_above_hull_meV_per_atom": 98, "cohesive_energy_eV_per_atom": 3.8, "band_gap_eV": 1.18, "gap_is_direct": false, "least_direct_gap_eV": 1.21, "density_g_per_cm3": 6.23, "volume_Å3_per_atom": 25.04, "magnetic_order": "none", "formation_energy_with_spin_orbit_eV_per_atom": -0.748, "band_gap_with_spin_orbit_eV": 1.01, "least_direct_gap_with_spin_orbit_eV": 1.04, "dimensions_of_bonding": 3, "is_polar": false, "nearest_neighbours_Å": {"Cu–Te": 2.63, "Sr–Te": 3.27}, "neighbours": {"Sr": "6 Te at 3.27 Å [SrTe₆ octahedron, angles 85 to 95°]", "Cu": "4 Te (3 at 2.63 and 1 at 2.70 Å) and 3 Cu at 3.28 Å [CuTe₄ tetrahedron, angles 104 to 114°]", "Te": "4 Cu (3 at 2.63 and 1 at 2.70 Å) and 3 Sr at 3.27 Å"}, "shortest_distances_of_other_pairs_Å": {"Sr–Cu": 3.7}, "lowest_mixture_of_other_formulas": [{"formula": "Cu7Te4", "space_group": "P-3m1", "share_of_atoms": 0.55, "formation_energy_eV_per_atom": -0.071, "structure_is_from": "OQMD"}, {"formula": "SrTe", "space_group": "Fm-3m", "share_of_atoms": 0.4, "formation_energy_eV_per_atom": -2.04, "structure_is_from": "the Materials Project"}, {"formula": "Cu", "share_of_atoms": 0.05}], "energy_above_that_mixture_meV_per_atom": 98}, "notes_on_the_results": {"notes": ["In a separate calculation of its elastic constants at 0 K, a strain lowered the structure's energy, so it came out mechanically unstable. These values are for it undistorted.", "Through its 6 Te, Sr shares edges with 6 Sr and 6 Cu, and corners with 12 Cu. Through its 4 Te, Cu shares edges with 3 Sr and 3 Cu, and corners with 6 Sr and 6 Cu (Cu–Te–Cu 114°).", "Another structure of this formula, one built by analogy in space group Pnma, lies 39 meV per atom below the crystal. That structure has a formation energy of −0.796 eV per atom and 24.1 Å³ per atom, and is listed with 20 atoms in its primitive cell. On its own mesh of k-points, that structure's gap is 1.0 eV in r²SCAN+rVV10.", "No moments survive from a start with parallel spins.", "The band gap is indirect, from Γ to M. The least direct gap lies at Γ."], "on_the_method": {"known_error": "On compounds with a large volume per atom in our tests, it missed measured formation enthalpies by 0.06 eV per atom and volumes by 1.7% on average. Its competing phases and elements may have used any of our builds. Put on one zero, their energies agreed within 0.13 meV per atom in nine of ten, but about one magnetic run in fifty ended in another state."}}, "run_times": {"relaxation_and_ground_state": ["The learned potential PET-MAD, first guess at the structure, which DFT may not use (5 atoms): 11 s on 4 vCPUs (Intel Xeon).", "r²SCAN+rVV10 single point, 3 runs (5 atoms): from 5 s (75 k-points) to 8 s (375 k-points) on 4 vCPUs (AMD EPYC), summing to 19 s.", "r²SCAN+rVV10 relaxation (5 atoms, 75 k-points, 5 steps): 9 s on 4 vCPUs (AMD EPYC).", "r²SCAN+rVV10 single point with band energies, 4 runs (5 atoms, 75 k-points): from 6 s (bands at 26 k-points) to 10 s (bands at 69 k-points) on 4 vCPUs (AMD EPYC), summing to 29 s.", "r²SCAN+rVV10+SOC single point with band energies (5 atoms, 75 k-points, bands at 8 k-points): 10 s on 4 vCPUs (AMD EPYC).", "r²SCAN+rVV10+SOC single point with band energies (5 atoms, 75 k-points, with a search for the band edges over many further k-points): 5 s on 16 vCPUs (AMD EPYC).", "Together these used 6.5 vCPU-minutes."]}}